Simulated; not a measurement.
{"formula": "KCr3S3", "space_group": "P6_3/m", "property": "effective masses", "method": {"name": "r²SCAN without spin–orbit coupling or phonons, as the bare bands' conductivity masses, averaged over each edge's carriers at 300 K", "program": "The DFT code and BoltzTraP2 26.3.1", "known_error": "We have no test on magnets or on bands as narrow as its holes', whose masses depend strongly on the functional, and whose real carriers often hop as small polarons."}, "notes": ["A carrier's mass is the harmonic mean over directions.", "The distance to the next band is the least at one k-point, among the states within 0.1 eV of the edge.", "The moments are held in their order, which a real crystal may have lost at 300 K. Another order, even of nearly the same energy, can halve or double a heavy mass.", "Values are capped at 50 mₑ. A heavier mass is only rough, and the interpolation's noise can make it far too light.", "The remaining notes are on the crystal's structure and ground state.", "r²SCAN can choose the wrong magnetic order, or give one to a crystal that really has none.", "r²SCAN puts the magnetic metals Cr, Fe and Co too low in energy beside many of their compounds, so this crystal's energy above the hull may be too high."], "caution": "Some of these results are doubtful; see the notes after them.", "values": {"electron_mass_mₑ": 1.3, "electron_masses_by_direction_mₑ": {"in the ab plane": 10, "along c": 0.47}, "electron_density_of_states_mass_mₑ": 4.1, "effective_density_of_conduction_states_at_300_K_per_cm3": 2.1e+20, "conduction_bottom_at": "M", "distance_to_the_next_conduction_band_of_its_spin_eV": 0.0, "hole_mass_mₑ": 7.6, "hole_masses_by_direction_mₑ": {"in the ab plane": "over 50", "along c": 2.7}, "hole_density_of_states_mass_mₑ": 13, "effective_density_of_valence_states_at_300_K_per_cm3": 1.1e+21, "valence_top_at": "M", "distance_to_the_next_valence_band_of_its_spin_eV": 0.0}, "structure": {"cell": {"a": 8.765, "c": 4.37}, "sites": [["K", "2c", "1/3", "2/3", 0.25], ["Cr", "6h", 0.0349, 0.2108, 0.25], ["S", "6h", 0.3399, 0.2823, 0.25]], "relaxed_in": "r²SCAN", "starting_structure": "a guess, made by putting other elements into another crystal's structure, and relaxing or resizing it with learned potentials"}, "ground_state": {"method": "r²SCAN", "program": "dft", "energy_above_hull_meV_per_atom": 9, "magnetic_order": "antiferromagnetic"}, "notes_on_the_results": {"notes": ["Holes, whose edge lies at M: 74 mₑ in the ab plane and 2.73 along c, with a harmonic mean of 7.64. Their density-of-states mass, with all bands and valleys, is 12.6 mₑ. At the edge's own wavevector, the next band of its spin lies 0.06 eV lower. Among the states within 0.1 eV of the edge, that vertical distance falls to zero.", "The gap of these bands, 1.01 eV, is well under HSE06's, 1.87, but HSE06 can overstate the gaps of such compounds, so either may be the nearer.", "The remaining notes are on the crystal's structure and ground state.", "Without a U, the gap in r²SCAN of a compound with moments on an open d shell can be several times too narrow."]}, "run_times": {"this_property": ["r²SCAN single point with band energies, 6 runs (14 atoms, 225 k-points, spin-polarised): from 16 s (bands at 1 k-point) to 78 s (bands at 320 k-points) on 16 vCPUs (Intel Xeon), summing to 4.6 min.", "BoltzTraP2, band interpolation and Boltzmann transport (14 atoms, 16 bands, 358 irreducible k-points): 7 s on 4 vCPUs (AMD EPYC).", "Together these used 74 vCPU-minutes."]}}